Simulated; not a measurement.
{"formula": "Li2BaSiO4", "space_group": "P6_3cm", "property": "piezoelectric response", "method": {"name": "r²SCAN, from the Berry phases and stresses of strained cells, the Born charges and the vibrations at Γ, at 0 K", "program": "dft", "known_error": "In our tests of r²SCAN on three crystals like wurtzite, d₃₃ was 2 to 20% from the measured one, and a soft crystal's coefficients, or those whose electrons' and atoms' parts largely cancel, can be much further off."}, "notes": ["The coefficients are the independent ones of one domain, in Voigt's notation, with x along a and y in the plane of a and b. e is for a held strain, and d for a free crystal. Both change sign in the inverted crystal.", "The remaining notes are on the crystal's structure and ground state.", "The gap in r²SCAN is typically 20 to 30% too narrow, by our tests."], "values": {"largest_longitudinal_e_C_per_m2": 0.74, "largest_longitudinal_d_pC_per_N": 11.1, "largest_shear_d_pC_per_N": 12.7, "size_of_hydrostatic_d_pC_per_N": 1.5, "largest_longitudinal_g_mV_m_per_N": 111, "largest_thickness_coupling_k2_percent": 5.0, "largest_shear_thickness_coupling_k2_percent": 5.4, "largest_clamped_film_e31f_C_per_m2": 0.68, "largest_harvesting_figure_GPa": 4.9, "e_C_per_m2": {"e15": 0.09, "e31": 0.31, "e33": -0.74}, "d_pC_per_N": {"d15": 1.9, "d31": 4.8, "d33": -11.1}, "elastic_constants_GPa": {"C11": 139, "C12": 58.7, "C13": 57.3, "C33": 116, "C44": 48.2}}, "structure": {"cell": {"a": 8.101, "c": 10.581}, "sites": [["Li", "6c", 0.2262, 0, 0], ["Li", "6c", 0.2671, 0, 0.3615], ["Ba", "6c", 0.4265, 0, 0.6486], ["Si", "2a", 0, 0, 0.2327], ["Si", "4b", "1/3", "2/3", 0.4022], ["O", "2a", 0, 0, 0.391], ["O", "4b", "1/3", "2/3", 0.2481], ["O", "6c", 0.1926, 0, 0.1859], ["O", "12d", 0.2241, 0.4462, 0.9529]], "relaxed_in": "r²SCAN", "starting_structure": "a measured one from the Crystallography Open Database"}, "ground_state": {"method": "r²SCAN", "program": "dft", "energy_above_hull_meV_per_atom": 0, "magnetic_order": "none"}, "notes_on_the_results": {"notes": ["The longitudinal e is largest in size along c, at −0.74 C/m². Of that, +0.19 comes from the electrons with the atoms held, and −0.93 from the atoms' shifts.", "A plate's most nearly longitudinal thickness vibration has a coupling k² of up to 5.0%, with the plate's normal along c. Along it, the static permittivity with the cell held is 10.1, and the stiffness against stretching is 116 GPa. A shear thickness vibration's k² is up to 5.4%, with the normal along any direction 32° from c. Its motion is along (x, y, z) = (0.80, 0.00, −0.60) if the normal lies between x and z, with an e of 0.45 C/m² in size and a stiffness at zero field of 36.5 GPa. The static permittivity along that normal is 11.0.", "In a film that its substrate holds in the plane, the transverse coefficient e₃₁,f, which is the charge on its faces for a stretch in the plane, is up to 0.68 C/m² in size, with the film's normal along c. With that normal, e₃₁,f is +0.68 C/m² for any stretch in the plane. Of the +0.68, −0.17 comes from the electrons with the atoms held, and +0.85 from the atoms' shifts. The harvesting figure e₃₁,f²/ε is up to 4.9 GPa, with the normal along c, where the film's relative permittivity is 10.6.", "In size, the largest longitudinal d is 11.1 pC/N, along c. The largest voltage coefficient g of a plate with electrodes on its faces, which is d over the free crystal's permittivity, both along its normal, is 111 mV m/N, along c. The largest shear coefficient of any cut is 12.7 pC/N in size, with the field along any direction 34° from c, and the shear in a plane that contains the field. The hydrostatic coefficient, which is the polarisation that an equal pressure on all sides gives, is 1.5 pC/N in size. For a field along the polar axis, in whichever sense gives the larger result, the least of the three principal strain coefficients is −4.8 pC/N."]}, "run_times": {"this_property": ["r²SCAN DFPT Γ-point phonons, permittivity and Born charges with their ground state (48 atoms, 3×3×3 k-mesh, further k-points of its own for the field's response): 2.6 min on 16 vCPUs (Intel Xeon).", "r²SCAN single point with Berry-phase polarisation, 3 runs (48 atoms, 3×3×3 k-mesh): 18 to 23 s each on 4 vCPUs (AMD EPYC), summing to 60 s.", "r²SCAN single point with Berry-phase polarisation, 2 runs (48 atoms, 3×3×3 k-mesh): 19 to 22 s each on 16 vCPUs (Intel Xeon).", "Together these used 57 vCPU-minutes."]}}